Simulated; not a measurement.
{"formula": "Ga8As7N", "space_group": "F-43m", "property": "Seebeck coefficient against doping and temperature", "of": {"carriers": "holes"}, "method": {"name": "Boltzmann equation at a constant relaxation time, on HSE06's bands with spin–orbit coupling, as our own script fitted them to its levels and r²SCAN's", "program": "The DFT code and BoltzTraP2 26.3.1", "known_error": "In our tests on five undoped semimetals at 300 K, it had the wrong sign in two, and missed the measured coefficients by 8 to 79 μV/K, while it gave another, Fe₂VAl, a false gap of about 1 eV. In later tests with the DFT code on ScAs and WSi₂, whose bands overlap by over 1 eV, it had the right signs, and missed their small coefficients by up to 7 μV/K. Our only test on a doped crystal whose bands overlap by over 0.1 eV in r²SCAN was Cu₃SbSe₄, which is really a semiconductor, and there it missed measured coefficients by up to 370 μV/K."}, "notes": ["BoltzTraP2 interpolated the bands from 79 k-points that symmetry leaves distinct, and misses further points near the edges by about 3 meV.", "Each mass is that of one parabolic band with as many holes and the same conductivity or Seebeck coefficient. Those are of the holes alone, and count the undoped crystal's own among them.", "While one sign of carrier conducts, the coefficient depends on how the relaxation time changes with energy, and not on its length. The second set of values has scattering in proportion to the density of states, which in doped crystals missed measurements by more, nearly always falling short, and sometimes had the wrong sign. Among undoped semimetals it had the measured sign in CoSi, NbP, NbAs, TaAs and ScAs, but on r²SCAN's bands not in Fe₂VAl.", "Doping only moves the Fermi level in the static crystal's bands, which is crude at 10²¹ per cm³. Phonon drag and polarons are left out, and whether the crystal can be so doped or so heated isn't calculated."], "caution": "Some of these results are doubtful; see the notes after them.", "values": {"net_doping_per_cm3": [1e+18, 1e+19, 1e+20, 1e+21], "seebeck_coefficient_microvolt_per_K": {"300 K": [-39, -12, 119, 35], "600 K": [-8, 6, 111, 69], "900 K": [4, 13, 91, 96]}, "seebeck_coefficient_with_scattering_by_density_of_states_microvolt_per_K": {"300 K": [-109, -93, 80, 8], "600 K": [-104, -100, -14, 15], "900 K": [-95, -94, -67, 27]}, "conductivity_over_relaxation_time_1e18_per_ohm_m_s": {"300 K": [2.6, 2.5, 5.1, 49], "600 K": [5.7, 5.7, 7.3, 48], "900 K": [9.1, 9.1, 10, 47]}, "undoped_seebeck_coefficient_microvolt_per_K": {"300 K": -42, "600 K": -10, "900 K": 3}, "undoped_seebeck_coefficient_with_scattering_by_density_of_states_microvolt_per_K": {"300 K": -111, "600 K": -104, "900 K": -95}, "undoped_conductivity_over_relaxation_time_1e18_per_ohm_m_s": {"300 K": 2.6, "600 K": 5.7, "900 K": 9.1}, "undoped_carriers_of_each_sign_per_cm3": {"300 K": 2.1e+19, "600 K": 4.2e+19, "900 K": 6.6e+19}, "fermi_level_below_the_valence_band_top_eV": {"300 K": [0.05, 0.06, 0.12, 0.39], "600 K": [0.03, 0.04, 0.11, 0.38], "900 K": [0.01, 0.02, 0.08, 0.36]}, "conductivity_mass_in_electron_masses": {"300 K": [0.59, 0.61, 0.58, 0.57], "600 K": [0.55, 0.54, 0.53, 0.58], "900 K": [0.54, 0.54, 0.53, 0.6]}, "seebeck_mass_in_electron_masses": {"300 K": [0.77, 0.84, 1.1, 1.2], "600 K": [0.98, 0.99, 1.0, 1.2], "900 K": [1.0, 1.0, 1.0, 1.2]}, "highest_power_factor_over_relaxation_time_1e10_W_per_m_K2_s": {"300 K": 8.1, "600 K": 23, "900 K": 44}, "doping_at_that_power_factor_per_cm3": {"300 K": 1e+20, "600 K": 1e+21, "900 K": 1e+21}, "seebeck_coefficient_at_that_power_factor_microvolt_per_K": {"300 K": 102, "600 K": 69, "900 K": 98}, "with_a_coefficient_of_at_least_100_microvolt_per_K": {"highest_power_factor_over_relaxation_time_1e10_W_per_m_K2_s": {"600 K": 21, "900 K": 43}, "doping_at_that_power_factor_per_cm3": {"600 K": 4e+20, "900 K": 9e+20}, "seebeck_coefficient_at_that_power_factor_microvolt_per_K": {"600 K": 102, "900 K": 101}}, "overlap_of_these_bands_eV": 0.05}, "structure": {"cell": {"a": 11.057}, "sites": [["Ga", "16e", 0.1259, 0.1259, 0.1259], ["Ga", "16e", 0.6107, 0.6107, 0.6107], ["As", "4a", 0, 0, 0], ["As", "24g", 0.501, 0.25, 0.25], ["N", "4b", 0.5, 0.5, 0.5]], "relaxed_in": "r²SCAN", "starting_structure": "an ordered model of a disordered alloy, made by putting other elements into a structure from the Materials Project or the Crystallography Open Database and relaxing it with the learned potential PET-OMat"}, "ground_state": {"method": "r²SCAN", "program": "dft", "energy_above_hull_meV_per_atom": 135, "magnetic_order": "none"}, "notes_on_the_results": {"notes": ["The bands are r²SCAN's, corrected by a fit to HSE06's own levels at 57 k-points. Near the edges the fit misses a point that is left out of it by about 18 meV, on average.", "The bands have an overlap of 0.05 eV, against an overlap of 0.13 eV in r²SCAN with spin–orbit coupling. A narrow gap or an overlap can change much with the method, and these results with it.", "Within 0.3 eV of their top, the valence bands have maxima at Γ (one valley) and at a point near k = (0.14, 0.14, 0.11) (8 valleys, 0.30 eV lower). Here k is in the reciprocal axes of the conventional cell. Near the valence band's top the fit misses one of HSE06's own levels by 41 meV, so a valley there may be only the fit's, and the holes' masses and coefficients may be well off. Valleys with a barrier of under 15 meV between them count as one.", "If the real crystal has a gap, even HSE06 may leave it too narrow or closed, since the structure was relaxed without one, which can move the bonds that set it.", "The undoped crystal's own electrons and holes change the coefficient by 10 μV/K or more up to 10²⁰ per cm³ at 300 K, up to 10²⁰ at 600 K and up to 10²⁰ at 900 K, and the second set's often at heavier doping and lower temperature too. Those values, of which some even have their sign reversed, hang on the overlap, and on giving electrons and holes the same relaxation time.", "The undoped values hang on the overlap, and the coefficient above all on the assumption that electrons and holes have the same relaxation time. At 900 K the two sets disagree even in its sign, so the bands alone don't settle it.", "The highest power factor is sought among the dopings of 10¹⁷ to 10²¹ per cm³ that give the coefficient the carriers' own sign, and leave the Fermi level within 0.5 eV of the overlap. At 600 K it is still rising at one of those limits. At 600 and 900 K its coefficient is under 100 μV/K in size, so the carriers' own conduction of heat would leave a poor thermoelectric.", "The remaining notes are on the crystal's structure and ground state.", "The ground state's bands, in r²SCAN, touch or overlap only slightly, and that functional can close a real gap."]}, "run_times": {"this_property": ["r²SCAN+SOC single point with band energies, 6 runs (16 atoms, 6×6×6 k-mesh): from 28 s (bands at 3 k-points) to 87 s (bands at 71 k-points) on 16 vCPUs (AMD EPYC), summing to 5.2 min.", "Gaussian-process model of a hybrid's correction to the bands, 5 runs: 1 to 2 s each on 4 vCPUs (AMD EPYC), summing to 9 s.", "HSE06+SOC single point with band energies, 9 runs (16 atoms, 16 k-points, bands at 6 k-points, light settings): 3.7 to 4.4 min each on 32 vCPUs (AMD EPYC), summing to 36 min.", "BoltzTraP2, band interpolation and Boltzmann transport (16 atoms, 12 bands, 79 irreducible k-points): 4 s on 4 vCPUs (AMD EPYC).", "BoltzTraP2, band interpolation and search for valleys (16 atoms, 12 bands, 79 irreducible k-points): 5 s on 4 vCPUs (AMD EPYC).", "Together these used 20 vCPU-hours."]}}